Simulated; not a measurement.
{"step": "HCOOH* → HCOO* + H*", "covered_by": "hfac*, 3 in the cell, or 1.7 a nm²", "abbreviations": {"hfac": "hexafluoroacetylacetonate, C5HO2F6"}, "face": "Rh(211)", "about": "Part of a network of reactions for the thermal atomic layer deposition of Rh on itself. The slab was cut from the crystal at rev-vdW-DF2's lattice (a = 3.811 Å), and is 8.4 Å thick, with its lowest 50% of atoms held. It has (111) terraces three atoms wide, between (100) steps. In rev-vdW-DF2's tests of this slab with Cl, CO and an adatom, a finer k-mesh than the energies' moved an energy of adsorption by up to 0.02 eV (1.3%), a wider cell (where the site was the same) by 0.006 eV (0.4%), and more held layers by 0.03 eV (1.7%), where the percentages are of those energies' mean size. The clean slab has no moment in rev-vdW-DF2, but r²SCAN+rVV10 has a magnetic state that is 2 meV an atom lower, which isn't used.", "method": "Plane-wave PAW DFT in our DFT code. rev-vdW-DF2 made the structures and vibrations, from starts that learned potentials proposed, and r²SCAN+rVV10, optB88-vdW and RPBE are single points on those structures. optB88-vdW is close kin to rev-vdW-DF2, so their agreement shows little. RPBE has no dispersion, so it binds large fragments too weakly, to the slab and to each other. A star marks what is adsorbed. Energies are electronic, with no zero-point energy unless they say so. PET-MAD ran with D3 dispersion. The slab is Rh120, with its lowest 60 atoms held, in a cell of 1.78 nm² by 27.5 Å, with a dipole correction. Its k-mesh is 2×2 shifted for structures and 2×2 shifted for energies, which are extrapolated from a Gaussian smearing of 0.2 eV. Each energy had a search for lower electronic states. rev-vdW-DF2's also tested for a magnet, and the other methods have spin only where it found one. In a bond or a structure the slab's atoms are marked (s) and the layer's (l), and z is from the slab's highest atom under the layer alone. Atoms count as bonded within 1.22 times the sum of their covalent radii plus 0.1 Å, and hollows of different stacking aren't told apart. Wavenumbers are with the slab held still, so by the reduced mass the stretch of a bond to one of its atoms is too low, by up to about half where that atom is much the lighter. The layer is held still too, so the stretch of a heavy atom's bond to one of its light atoms can be several times too low. The layer's copies are spectators, and whatever the equation names is added to them. Every structure has that same count, which stay whole on the slab but are arranged anew, and its energy is taken against the layer alone, as its own search arranged it, which needn't be the lowest way. What is added can squeeze the spectators into the rest of a small cell, which can cost more than on a wide face at this coverage. Only a metal atom that is added, bare or in a complex, may bond to spectators, and not if one of its ligands is their like. Any other bond to one counts as another species, and so as another step. Whether such a layer would form, or last at a process's temperature, isn't tested here. Each reactant and product is at its lowest found, in a cell of its own with the whole layer.", "the_layer_alone_in_rev-vdW-DF2": {"copies_by_their_bonds": {"C to 1 Rh (×2); O to 1 Rh (×2)": 3}}, "search": "The learned potential PET-MAD began 18 scans and 40 guesses with the bonds half made, tried tops in 64 further arrangements of the spectators, and refined the lowest. DFT tried 3 of its lowest paths, and a lower one may exist. Moves between sites, of the spectators too, are taken to be faster than the step.", "known_errors": ["Against 15 barriers of small molecules on Ru, Rh, Ir and NiAl, derived from measurements (three are those of functionals that match molecular beams, one of them RPBE), the mean absolute error was 0.41 eV (46% of the mean size) in rev-vdW-DF2, 0.50 (55%) in r²SCAN+rVV10, 0.35 (39%) in optB88-vdW and 0.16 (18%) in RPBE. On average rev-vdW-DF2 put the 7 from the gas 0.56 eV (77%) too low, the 5 splittings on the surface 0.29 eV (31%) too low and the 3 recombinations 0.28 eV (22%) too high. In rev-vdW-DF2, 29 differences between them of over 0.2 eV (0.87 on average) were 58% off, and 86% had the right sign. So rev-vdW-DF2 missed our pass mark (0.2 eV and 25%, with differences under 50% off and 85% right in sign). RPBE met it. Trends between faces are barely tested. No measured case had a halogen, a precursor or a large ligand, or was on Mo or a silicide.", "That check is of clean faces. Among spectators only two values were checked, water's binding among O on Ru and CO's barrier to burning among O on Rh (with 0.44 of a layer, against the measured 0.5), and the mean absolute error was 0.18 eV (20% of the mean size) in rev-vdW-DF2, 0.33 (37%) in r²SCAN+rVV10, 0.18 (21%) in optB88-vdW and 0.27 (30%) in RPBE. These are too few for a pass.", "A lower arrangement may exist. A fragment that is no step's reactant has seldom had such a start.", "Of 161 random states and tops on covered faces, a search twice as long from another seed found one lower by over 0.1 eV for 29 (18%), by 1.12 eV at most, and only a higher one for 25. It found one for 1 of the 2 that had none.", "In 14 random cases with no spin in the narrower cells, VASP's r²SCAN+rVV10 gave the saddles' heights over their two ends within 0.008 eV of this program's on average (1.0% of their mean size), and 0.04 eV at worst."], "outcome": "The top is a saddle that was converged on DFT's forces, with a negative curvature along its mode. DFT relaxations from its two sides gave the structures before and after it. Those could stop at 0.05 eV/Å, so either may be a shelf and no true minimum.", "top_above_the_reactants_eV": {"covered": {"rev-vdW-DF2": 0.55, "r²SCAN+rVV10": 0.53, "optB88-vdW": 0.61, "RPBE": 0.72, "range": "0.19 eV, 32% of their mean size (0.08 eV without RPBE)"}, "clean": {"rev-vdW-DF2": 0.37, "r²SCAN+rVV10": 0.32, "optB88-vdW": 0.38, "RPBE": 0.57}}, "top_above_the_free_molecule_eV": {"covered": {"rev-vdW-DF2": -0.58, "r²SCAN+rVV10": -0.84, "optB88-vdW": -0.62, "RPBE": 0.39, "range": "1.23 eV, 202% of their mean size (0.26 eV without RPBE)", "signs": "differ, but only by RPBE's"}, "clean": {"rev-vdW-DF2": -0.63, "r²SCAN+rVV10": -0.87, "optB88-vdW": -0.65, "RPBE": 0.19}}, "top_above_the_products_eV": {"covered": {"rev-vdW-DF2": 1.26, "r²SCAN+rVV10": 1.28, "optB88-vdW": 1.27, "RPBE": 1.49, "range": "0.23 eV, 17% of their mean size (0.02 eV without RPBE)"}, "clean": {"rev-vdW-DF2": 1.2, "r²SCAN+rVV10": 1.29, "optB88-vdW": 1.21, "RPBE": 1.32}}, "reaction_energy_eV": {"covered": {"rev-vdW-DF2": -0.71, "r²SCAN+rVV10": -0.75, "optB88-vdW": -0.66, "RPBE": -0.76, "range": "0.10 eV, 14% of their mean size (0.09 eV without RPBE)", "signs": "agree"}, "clean": {"rev-vdW-DF2": -0.83, "r²SCAN+rVV10": -0.97, "optB88-vdW": -0.83, "RPBE": -0.75}}, "rise_of_the_top_from_the_clean_face_eV": {"rev-vdW-DF2": 0.05, "r²SCAN+rVV10": 0.03, "optB88-vdW": 0.02, "RPBE": 0.21, "range": "0.19 eV, of values near zero (0.03 eV without RPBE)", "signs": "too near zero to tell"}, "rates": {"about": "By transition-state theory, at kT/h over the highest in free energy of the top and the two sides, with no tunnelling, diffusion or count of equivalent paths. Where two fragments meet, a constant is per site, and is to be multiplied by both coverages. The adsorbate's atoms vibrate harmonically on a rigid slab, with imaginary modes and those under 50 cm⁻¹ raised to that, which understates the entropy of what is loosely bound. They leave out the layer's own vibrations and the entropy of its arrangements.", "°C": [200, 300, 400], "forward": {"rev-vdW-DF2_zero_point_change_to_the_top_eV": -0.23, "rev-vdW-DF2_prefactor_over_the_top_at_300_°C_per_s": "6.0e+12", "log10_rate_constant_per_s": {"rev-vdW-DF2": [9.3, 10.0, 10.5], "r²SCAN+rVV10": [9.5, 10.1, 10.6], "optB88-vdW": [8.6, 9.4, 10.0], "RPBE": [7.4, 8.4, 9.2], "range": [2.1, 1.7, 1.4], "range_without_RPBE": [0.9, 0.7, 0.6]}}, "backward": {"rev-vdW-DF2_zero_point_change_to_the_top_eV": -0.09, "rev-vdW-DF2_prefactor_over_the_top_at_300_°C_per_s": "1.4e+13", "log10_rate_constant_per_s": {"rev-vdW-DF2": [0.6, 2.8, 4.4], "r²SCAN+rVV10": [0.4, 2.7, 4.3], "optB88-vdW": [0.4, 2.7, 4.3], "RPBE": [-1.8, 0.9, 2.8], "range": [2.4, 1.9, 1.6], "range_without_RPBE": [0.2, 0.1, 0.1]}}, "from_the_gas": {"about": "Of an ideal gas that is trapped at every collision, and then either leaves or takes this step, on 15 sites a nm². It assumes a free way to where the path begins, which may be a ready hole in the layer, so the real chance may be orders of magnitude lower.", "collisions_per_site_and_s_at_10_Pa": [12000.0, 11000.0, 10000.0], "log10_chance_per_collision_if_the_way_in_is_free": {"rev-vdW-DF2": [0.0, 0.0, 0.0], "r²SCAN+rVV10": [0.0, 0.0, 0.0], "optB88-vdW": [0.0, 0.0, 0.0], "RPBE": [-6.5, -5.9, -5.5], "range": [6.5, 5.9, 5.5], "range_without_RPBE": [0.0, 0.0, 0.0]}}}, "in_rev-vdW-DF2": {"apart": {"HCOOH*": "O to 1 Rh", "H*": "H to 2 Rh", "HCOO*": "O to 1 Rh (×2)"}, "along_the_path": {"before": {"eV_against_the_top_on_the_structures_mesh": -0.51, "parting_O4–H5_Å": 1.01, "bonded": "O to 1 Rh"}, "top": {"eV_against_the_top_on_the_structures_mesh": 0.0, "parting_O4–H5_Å": 1.39, "bonded": "O to 1 Rh; H to 2 Rh"}, "after": {"eV_against_the_top_on_the_structures_mesh": -0.96, "parting_O4–H5_Å": 2.7, "bonded": "O to 1 Rh (×2); H to 3 Rh"}}, "at_the_top": {"bonds_to_the_slab_Å": {"O1–Rh(s)": [2.07], "H5–Rh(s)": [1.84, 1.96]}, "own_bonds_Å": {"O1–C2": 1.26, "C2–H3": 1.1, "C2–O4": 1.28}, "bader_charge_e": -0.23, "bader_charges_e": {"O1": -1.07, "C2": 1.57, "H3": 0.11, "O4": -1.04, "H5": 0.21}, "work_function_eV": {"the_layer_alone": 5.8, "with_it": 5.77}, "wavenumbers_cm-1": "949i 73 81 134 195 284 332 611 703 840 966 1268 1311 1512 2967", "to_the_nearest_spectators_Å": ["O1–F(l) 3.08", "O4–F(l) 3.09", "O4–F(l) 3.32"], "structure_Å": "O1 0.00 0.00 2.01; C2 -0.22 -1.07 2.63; H3 -0.12 -1.05 3.73; O4 -0.56 -2.20 2.12; H5 -1.08 -1.98 0.86; Rh(s) 0.00 0.06 -0.06; Rh(s) -1.89 -1.72 -0.78; Rh(s) 0.52 -2.61 -0.08; F(l) 2.65 0.26 3.55; F(l) -2.09 -4.80 2.79; F(l) 2.41 -3.63 2.43"}}, "notes": ["Some of the clean face's values are from a cell of another width."], "doubts": ["The barrier to getting through the layer from the gas has no estimate here, and may be what limits this step."], "run_times": ["a search for a fragment's layers with the learned potential PET-MAD (218 atoms): 7,872 s on 16 vCPUs (AMD EPYC).", "anneals by molecular dynamics, and relaxations with a learned potential, and not DFT (162 atoms): 142 s on one shared H100.", "relaxations with a learned potential, and not DFT (162 atoms): 3 s on one shared H100.", "rev-vdW-DF2 relaxation of a slab in our DFT code, 5 runs (162 atoms): 321 to 812 s each on 16 vCPUs (AMD EPYC).", "rev-vdW-DF2 single point on a slab in our DFT code, with a search for lower electronic states, 3 runs (162 to 167 atoms): 86 to 798 s each on 16 vCPUs (AMD EPYC).", "a search for a fragment's poses with the learned potential PET-MAD (125 atoms): 779 s on 16 vCPUs (AMD EPYC).", "a search for a step's saddles with the learned potential PET-MAD, 2 runs (125 to 167 atoms): 1,520 to 2,361 s each on 16 vCPUs (AMD EPYC, Intel Xeon).", "a search for a fragment's poses among spectators with the learned potential PET-MAD (167 atoms): 877 s on 16 vCPUs (AMD EPYC).", "rev-vdW-DF2 search for a saddle and its ends in our DFT code, with the learned potential PET-MAD choosing the steps (167 atoms): 6,828 s on 16 vCPUs (Intel Xeon).", "r²SCAN+rVV10 single point on a slab in our DFT code, with a search for lower electronic states, 2 runs (162 to 167 atoms): 366 to 538 s each on 16 vCPUs (AMD EPYC).", "optB88-vdW single point on a slab in our DFT code, with a search for lower electronic states, 2 runs (162 to 167 atoms): 151 to 214 s each on 16 vCPUs (AMD EPYC, Intel Xeon).", "RPBE single point on a slab in our DFT code, with a search for lower electronic states, 2 runs (162 to 167 atoms): 92 to 103 s each on 16 vCPUs (AMD EPYC).", "rev-vdW-DF2 force constants of an adsorbate by finite differences in our DFT code (167 atoms): 1,625 s on 16 vCPUs (AMD EPYC)."]}